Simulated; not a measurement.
{"formula": "LuCuO3", "space_group": "Pnma", "property": "vacancy", "of": {"defect": "Lu vacancy", "charge": 0}, "method": {"name": "r²SCAN supercell, relaxed in a fixed cell", "program": "dft", "known_error": "In 25 pure metals the vacancy's energy was 0.3 eV from the measured one on average and up to 1.1 eV off, and five vacancies other than O's in compounds with a gap were 0.2 to 1.1 eV too low; no alloy or metallic compound was checked, and of magnetic compounds only two oxides, whose O vacancies were 0.3 and 0.9 eV too high."}, "notes": ["It is in a supercell of 80 atoms that repeats every 10.3 Å.", "In the compound the chemical potential of Lu is at most its element's, and wherever it is lower, the vacancy costs less by as much.", "Only the neutral defect was calculated, though in a crystal with a gap a charged one may cost less."], "caution": "Some of these results are doubtful; see the notes after them.", "structure": {"cell": {"a": 6.124, "b": 6.878, "c": 5.133}, "sites": [["Lu", "4c", 0.1036, 0.25, 0.4763], ["Cu", "4a", 0, 0, 0], ["O", "4c", 0.4499, 0.25, 0.6274], ["O", "8d", 0.1544, 0.5522, 0.7026]], "relaxed_in": "r²SCAN", "starting_structure": "a calculated one from the Open Quantum Materials Database"}, "values": {"formation_energy_with_its_atom_put_in_its_element_eV": 13.38, "the_same_with_no_atom_moved_eV": 14.87, "element_as": "hcp Lu (space group P6_3/mmc, ferromagnetic in r²SCAN, unlike the real metal; the moments lower that metal by about 25 meV per Lu atom)", "change_of_net_moment_muB": 1.0}, "ground_state": {"method": "r²SCAN", "program": "dft", "energy_above_hull_meV_per_atom": 47, "magnetic_order": "none"}, "notes_on_the_results": {"notes": ["Those differ slightly, which adds to the error of any difference between the runs, and can by itself fail a check.", "Relaxing moves the nearest atoms: 8 O by between 0.31 Å inwards and 0.20 Å outwards. The distances that shorten by 0.4 Å or more, to under 3.6 Å, are 1 O–O from 2.72 to 1.46 Å, 1 Cu–Cu from 3.44 to 3.02 Å, 2 Cu–O from 3.57 to 2.85 Å and 2 Cu–O from 3.88 to 3.42 Å.", "The crystal's gap in r²SCAN is 0.43 eV, and the vacancy leaves 1.0 electrons in it, about 0.1 eV above the valence band, and 1.0 empty states in it, about 0.3 eV above the valence band.", "A learned potential (PET-OMat) gave DFT its first guess. It also pushed the atoms around this vacancy to look for other minima, and the lowest that it reached in that way led DFT to the form that counts. Such a search can miss a still lower one. Eight further starting structures for DFT had a new bond between two of the vacancy's anions, or one anion moved into the empty site. Those gave no clearly lower form. Also relaxed: the same site from its first guess, 0.23 eV higher (its largest move is O's 0.26 Å); the same site from a starting structure with bonded anions, 0.43 eV higher (its largest move is O's 0.63 Å, its shortest new contact is O–O at 1.48 Å and its highest filled level lies about 0.3 eV above the valence band); the same site from a starting structure with bonded anions, 0.91 eV higher (its largest move is O's 0.65 Å and its shortest new contact is O–O at 1.41 Å); the same site from a starting structure with an anion in the empty site, 0.94 eV higher; the same site from a starting structure with bonded anions, 1.05 eV higher; the same site from a starting structure with an anion in the empty site, 1.61 eV higher.", "The remaining notes are on the crystal's structure and ground state.", "Learned potentials relaxed some other structures of this formula and put them higher, and DFT didn't calculate them, so one may still be lower.", "In r²SCAN, a gap as narrow as this crystal's is often half the real one, or less."]}, "run_times": {"this_property": ["The learned potential PET-OMat, relaxations of a supercell with a vacancy (79 atoms, 1 defect position): 64 s on 16 vCPUs (AMD EPYC).", "r²SCAN relaxation in a fixed cell, 21 runs (16 k-points): from 56 s (79 atoms, 6 steps) to 3.9 min (79 atoms, 13 steps) on 16 vCPUs (AMD EPYC), summing to 50 min.", "r²SCAN single point, 24 runs (79 atoms, spin-polarised): from 74 s (16 k-points) to 3.2 min (45 k-points) on 16 vCPUs (AMD EPYC), summing to 44 min.", "r²SCAN single point, 2 runs (20 atoms): 13 s (64 k-points) and 22 s (180 k-points) on 4 vCPUs (AMD EPYC).", "r²SCAN single point, 2 runs (79 atoms, 16 k-points, spin-polarised): 11 to 12 min each on 16 vCPUs (AMD EPYC).", "Together these used 32 vCPU-hours.", "Its runs, timed or not, include those on the perfect crystal, but not any shared ones behind its element's energy."]}}